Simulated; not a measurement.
{"formula": "CaAl2O4", "space_group": "P2_1/c", "property": "band gap under pressure", "method": {"name": "r²SCAN, from cells of slightly less and more volume with the shape and atoms relaxed, at 0 K", "program": "dft", "known_error": "In our tests of r²SCAN on nine mostly stiff crystals without moments, the gap's dE/d ln V was on average 1.0 eV from the measured one and its dE/dP 7 meV per GPa, though a soft crystal's error per GPa can be many times that."}, "notes": ["The remaining notes are on the crystal's structure and ground state.", "The measured crystal that matches it was made under high pressure, and may be only metastable at normal pressure.", "A real form can lie above another if it is made at high pressure or temperature. DFT can also misrank two forms, as r²SCAN puts rutile above anatase, and hcp Co above bcc.", "The gap in r²SCAN is typically 20 to 30% too narrow, by our tests."], "caution": "Some of these results are doubtful; see the notes after them.", "structure": {"cell": {"a": 7.937, "b": 8.604, "c": 10.274, "beta": 94.99}, "sites": [["Ca", "4e", 0.0008, 0.2141, 0.128], ["Ca", "4e", 0.4653, 0.2413, 0.1461], ["Al", "4e", 0.1787, 0.5559, 0.1388], ["Al", "4e", 0.2255, 0.0591, 0.3682], ["Al", "4e", 0.2934, 0.6081, 0.6162], ["Al", "4e", 0.304, 0.0976, 0.8901], ["O", "4e", 0.0212, 0.5156, 0.8301], ["O", "4e", 0.151, 0.7424, 0.0726], ["O", "4e", 0.2147, 0.0654, 0.0393], ["O", "4e", 0.23, 0.2442, 0.2921], ["O", "4e", 0.2712, 0.0777, 0.5376], ["O", "4e", 0.2844, 0.5752, 0.2974], ["O", "4e", 0.3495, 0.5665, 0.7824], ["O", "4e", 0.4886, 0.6578, 0.5612]], "relaxed_in": "r²SCAN", "starting_structure": "a measured one from the Crystallography Open Database"}, "values": {"gap_slope_with_pressure_meV_per_GPa": null, "gap_slope_with_log_volume_eV": null, "least_direct_gap_slope_with_log_volume_eV": null, "hydrostatic_bulk_modulus_GPa": 85.9}, "ground_state": {"method": "r²SCAN", "program": "dft", "energy_above_hull_meV_per_atom": 10, "band_gap_eV": 5.25, "magnetic_order": "none"}, "notes_on_the_results": {"notes": ["With 2% less and more volume (steps of 0.02 in ln V), and the shape and atoms relaxed, the pressure changes by +1.90 and −1.53 GPa, which is a bulk modulus of 85.9 GPa. Each 1% of volume changes a by 0.53%, b by 0.31% and c by 0.16%, and the angles too.", "The r²SCAN gap changes by +106 meV when squeezed and by −119 meV when stretched. Those make no single slope. The squeezed side alone gives a dE/d ln V of −5.30 eV and the stretched side −5.93, and neither counts as a result.", "The least direct gap changes by +106 meV when squeezed and by −122 meV when stretched. Those make no single slope. The squeezed side alone gives a dE/d ln V of −5.32 eV and the stretched side −6.11, and neither counts as a result.", "The remaining notes are on the crystal's structure and ground state.", "The crystal lies 10 meV per atom above another structure of this formula, one from the Materials Project in space group P2_1/m."]}, "run_times": {"this_property": ["r²SCAN relaxation in a fixed cell, 9 runs (56 atoms, 60 k-points): from 39 s (2 steps) to 67 s (5 steps) on 16 vCPUs (AMD EPYC), summing to 8.6 min.", "r²SCAN single point with band energies, 3 runs (56 atoms, 18 k-points, bands at 48 k-points): 33 to 37 s each on 16 vCPUs (AMD EPYC), summing to 1.7 min.", "Together these used 2.7 vCPU-hours."]}}